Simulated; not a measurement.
{"formula": "BaYCuSe3", "space_group": "P2_1/m", "property": "refractive index and optical absorption", "method": {"name": "r²SCAN+rVV10 by independent particles, moved to HSE06's gap, without excitons, local fields, phonons or spin–orbit coupling", "program": "dft", "known_error": "In our tests on 54 crystals with direct gaps over 1.2 eV, it missed the refractive index measured below the gap by 3% on average, while Abbe numbers were about a quarter too high, and absorption near the edge was often only half the measured."}, "notes": ["The onsets share the error of HSE06's gap. In our tests on 80 compounds of Cu or Ag, HSE06 missed the measured gap by 0.35 eV on average, and was usually too narrow.", "The remaining notes are on the crystal's structure and ground state.", "r²SCAN+rVV10 puts Cu's and Ag's filled d levels too high, so such a compound's gap is typically 0.6 to 1.1 eV too narrow, and can close."], "caution": "Some of these results are doubtful; see the notes after them.", "values": {"refractive_index_at_long_wavelengths": 2.5, "electronic_permittivity": 6.25, "refractive_index_at_589_nm": 2.71, "refractive_index_at_589_nm_by_polarisation": {"at 24° from a": 2.62, "along b": 2.74, "at 40° from c": 2.78}, "birefringence_at_long_wavelengths": 0.091, "birefringence_at_589_nm": 0.153, "abbe_number": null, "onset_of_direct_absorption_at_1_per_μm_eV": 2.32, "onset_above_band_gap_eV": 0.84, "onset_of_direct_absorption_at_10_per_μm_eV": 3.25, "direct_absorption_at_589_nm_per_μm": 0.41, "efficiency_of_an_ideal_solar_cell_0.5_μm_thick_by_direct_absorption_percent": 11.4}, "structure": {"cell": {"a": 8.764, "b": 4.134, "c": 9.176, "beta": 105.57}, "sites": [["Ba", "2e", 0.1947, 0.25, 0.2455], ["Y", "2e", 0.6755, 0.25, 0.1606], ["Cu", "2e", 0.0796, 0.25, 0.5884], ["Se", "2e", 0.1081, 0.25, 0.8641], ["Se", "2e", 0.5503, 0.25, 0.8346], ["Se", "2e", 0.7874, 0.25, 0.4765]], "relaxed_in": "r²SCAN+rVV10", "starting_structure": "a calculated one from the Open Quantum Materials Database"}, "ground_state": {"method": "r²SCAN+rVV10", "program": "dft", "energy_above_hull_meV_per_atom": 36, "magnetic_order": "none"}, "notes_on_the_results": {"notes": ["Every transition is moved up by 0.64 eV, which makes the least direct gap 1.48 eV, as in HSE06. That is also its band gap.", "The transition across r²SCAN+rVV10's least direct gap, at Γ, is forbidden or nearly so: its Kane energy 2|p|²/m is under 0.01 eV. The first transition at that point whose mean Kane energy is 1 eV or more lies 1.42 eV higher.", "Direct absorption that is under 1 per μm, but can still matter in a thick piece, begins at the least direct gap of 1.48 eV.", "Some polarisation reaches 1 per μm at 2.24 eV, and at 2.57 eV all of them do, a spread of 0.33 eV. The first polarisation lies at 34° from c and the last along b, 90° apart.", "Up to 8 eV, the mean ε₂, smoothed by 0.1 eV, has peaks of 5.7 at 3.5 eV and 8.6 at 7.3 eV.", "Light of 589 nm lies above the direct gap, so the index there is the real part of a complex one, which we haven't tested and which can change fast with the wavelength. The mean index rises by 0.1700 from 656 to 486 nm, for an Abbe number of 10.1, which doesn't count, since the crystal absorbs at or near those wavelengths.", "Sunlight (AM1.5G) offers 29.8 mA/cm² above the band gap of 1.48 eV, of which a film 500 nm thick on a mirror, with no reflection at its front, absorbs 10.8. With only the radiative loss of a perfect absorber with that gap, a film's efficiency would be 11.4%.", "The remaining notes are on the crystal's structure and ground state.", "The crystal lies 36 meV per atom above another structure of this formula, one from the Materials Project in space group Cmcm."]}, "run_times": {"this_property": ["HSE06 single point with band energies (12 atoms, 48 k-points, bands at 2 k-points): 53 s on 16 vCPUs (Intel Xeon).", "r²SCAN+rVV10 single point with independent-particle optics (12 atoms, 100 k-points, 50-point k-mesh for the optics, 166 bands, k·p interpolation between the k-points): 36 s on 16 vCPUs (Intel Xeon).", "r²SCAN+rVV10 single point with independent-particle optics (12 atoms, 100 k-points, 1 k-point for the optics, 39 empty bands): 24 s on 16 vCPUs (Intel Xeon).", "Together these used 30 vCPU-minutes."]}}